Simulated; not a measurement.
{"formula": "KAgBiCl6", "space_group": "C2", "property": "orbital make-up of the electronic states", "method": {"name": "r²SCAN+rVV10, with Löwdin's projections of the states", "program": "our DFT code", "known_error": "In our tests on 61 crystals, our DFT code and VASP agreed within 0.05 eV on a centre and 1 point on a share nine times in ten, but another choice of orbitals often changes a share by 10 to 60% of itself, and typically moves a centre by 0.1 eV, or by 0.3 for an early metal's d and 0.7 for a metal's p."}, "notes": ["Our DFT code projects the states on free atoms' orbitals, made orthogonal by Löwdin's method, and our own script averages over energy, so counts and shares are approximate.", "A shell's centre is the mean energy of the middle 80% of its filled states, over all its element's atoms, and its marks are the means around their 10% and 90% points. Its count includes its share of the bonds, so a formally empty shell has one too.", "Energies are from the valence-band top, and states are counted down to −12 eV, or −17 for K 3p, Bi 6s, Bi 6p and Cl 3p. A shell may have gaps between its marks, so its centre is a mean and needn't be a level. Weight in a distant band can pull a mark far out, and the centre too.", "The shares of the highest filled and the lowest empty state are means over any states that are degenerate with them. Those within 0.3 eV can differ, since a flatter band nearby can outweigh that state.", "The rest of the states lies in shells that aren't named, such as most elements' outer s, or in no orbital, as between the atoms. Most metals' empty p shells aren't projected on, so their neighbours' counts and shares take in part of that weight.", "These states are calculated without spin–orbit coupling, which would split Bi 6p.", "The remaining notes are on the crystal's structure and ground state.", "Without a U, the gap in r²SCAN+rVV10 of a compound with moments on an open d shell can be several times too narrow.", "r²SCAN+rVV10 can choose the wrong magnetic order, or give one to a crystal that really has none."], "values": {"filled_shells": {"K 3p": {"electrons_per_atom": 6.0, "centre_eV": -11.69, "lower_mark_eV": -11.7, "upper_mark_eV": -11.7}, "Ag 4d": {"electrons_per_atom": 9.5, "centre_eV": -3.01, "lower_mark_eV": -4.3, "upper_mark_eV": -0.9}, "Bi 6s": {"electrons_per_atom": 2.0, "centre_eV": -8.86, "lower_mark_eV": -13.0, "upper_mark_eV": -1.4}, "Bi 6p": {"electrons_per_atom": 1.8, "centre_eV": null, "lower_mark_eV": null, "upper_mark_eV": -2.4}, "Cl 3p": {"electrons_per_atom": 5.5, "centre_eV": -1.86, "lower_mark_eV": -3.7, "upper_mark_eV": -0.6}}, "shares_within_0.3_eV_of_the_valence_band_top_percent": {"Cl 3p": 76, "Ag 4d": 15, "Bi 6s": 7, "the rest": 1}, "shares_within_0.3_eV_of_the_conduction_band_bottom_percent": {"Cl 3p": 60, "Ag 4d": 37, "Bi 6p": 1, "the rest": 3}, "shares_of_the_highest_filled_state_percent": {"Cl 3p": 71, "Ag 4d": 25, "Bi 6s": 2, "the rest": 2}, "shares_of_the_lowest_empty_state_percent": {"Cl 3p": 58, "Ag 4d": 38, "Bi 6p": 1, "the rest": 4}}, "structure": {"cell": {"a": 7.134, "b": 11.601, "c": 6.555, "beta": 93.84}, "sites": [["K", "2a", 0, 0, 0], ["Ag", "2b", 0, 0.3234, 0.5], ["Bi", "2b", 0, 0.6651, 0.5], ["Cl", "4c", 0.1258, 0.4735, 0.7378], ["Cl", "4c", 0.177, 0.8064, 0.755], ["Cl", "4c", 0.1769, 0.1741, 0.7066]], "relaxed_in": "r²SCAN+rVV10", "starting_structure": "a calculated one from the Alexandria database"}, "ground_state": {"method": "r²SCAN+rVV10", "program": "our DFT code", "energy_above_hull_meV_per_atom": 47, "magnetic_order": "antiferromagnetic"}, "notes_on_the_results": {"notes": ["Part of Bi 6p lies far down, among the s bands, which pull its lower mark down to −14.2 eV, and can pull its centre too, which comes out at −4.63 eV, so neither is given as a value.", "The highest energy at which K 3p holds most of the states is −11.64 eV, and the next band begins 2.20 eV above that."]}, "run_times": {"this_property": ["Our DFT code, r²SCAN+rVV10 single point with density of states (18 atoms, 60 k-points, 360-point k-mesh for the density of states, spin-polarised): 4.0 min on 16 vCPUs (Intel Xeon)."]}}